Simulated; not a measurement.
{"formula": "Zr4CSe5", "space_group": "C2/m", "property": "band gap", "method": {"name": "HSE06, without phonons or spin–orbit coupling", "program": "dft", "known_error": "In our tests HSE06 closed several narrow gaps, of up to 0.3 eV, and an optical one of 0.75 eV. A zero can also be false where the real crystal has a lower symmetry."}, "notes": ["The calculation keeps the crystal's symmetry, so it could miss a gap that needs orbitals or charges to order, or atoms to pair."], "structure": {"cell": {"a": 16.272, "b": 3.637, "c": 7.445, "beta": 102.38}, "sites": [["Zr", "4i", 0.1474, 0, 0.073], ["Zr", "4i", 0.4993, 0, 0.2192], ["C", "2a", 0, 0, 0], ["Se", "2c", 0, 0, 0.5], ["Se", "4i", 0.33, 0, 0.1794], ["Se", "4i", 0.335, 0, 0.6639]], "relaxed_in": "r²SCAN", "starting_structure": "a calculated one from the Alexandria database"}, "values": {"band_gap_eV": 0.0}, "ground_state": {"method": "r²SCAN", "program": "dft", "energy_above_hull_meV_per_atom": 60, "band_gap_eV": 0.0, "magnetic_order": "none"}, "run_times": {"this_property": ["HSE06 single point with band energies (10 atoms, 80 k-points, bands at 11 k-points): 40 s on 16 vCPUs (AMD EPYC)."]}}